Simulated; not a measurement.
{"formula": "PbZrO3", "space_group": "Pba2", "property": "second-order optical susceptibility", "method": {"name": "r²SCAN perturbation theory to third order, for the electrons at low frequency with the ions held", "program": "The DFT code, with our own scripts for the figures over directions", "known_error": "In our tests on 17 crystals with gaps over 1.5 eV in r²SCAN, a main entry was typically 15% from the one measured with infrared light and at worst 3 times it, in NaNO₂, and small entries were far rougher."}, "notes": ["The response has local fields but no excitons, and keeps r²SCAN's own gap, which is about 3.6 eV on its k-mesh, though a mesh can miss the band edges.", "d is half of χ⁽²⁾, in Voigt's notation with x, y and z along a, b and c. Symmetry, and Kleinman's at low frequency, gives the entries that aren't listed, and all change sign in the inverted crystal.", "A powder's d is Kurtz and Perry's root mean square over orientations, which ignores phase matching. The largest d is a size, without its sign.", "Where a cation has a lone pair, as Pb, Bi and Sn can, r²SCAN can greatly overstate the polar distortion, as it did in PbTiO₃ and Sn₂P₂S₆.", "The tests that give the known error had no compound of Pb.", "The values leave out spin–orbit coupling.", "The remaining notes are on the crystal's structure and ground state.", "The gap in r²SCAN is typically 20 to 30% too narrow, by our tests.", "With spin–orbit coupling a gap in r²SCAN is usually too narrow, so it needn't be nearer the real one than the gap without."], "caution": "Some of these results are doubtful; see the notes after them.", "structure": {"cell": {"a": 5.948, "b": 11.8, "c": 4.185}, "sites": [["Pb", "4c", 0.1912, 0.1344, 0], ["Zr", "4c", 0.2386, 0.3781, 0.4515], ["O", "2a", 0, 0, 0.3893], ["O", "2b", 0, 0.5, 0.4171], ["O", "4c", 0.0307, 0.2394, 0.4129], ["O", "4c", 0.2162, 0.8655, 0.9325]], "relaxed_in": "r²SCAN", "starting_structure": "a calculated one from the Materials Project"}, "values": {"powder_d_pm_per_V": 1.94, "largest_d_with_pump_and_harmonic_polarised_alike_pm_per_V": 2.78, "light_polarised_for_that_d": "at θ = 42° from z and φ = 90° from x", "d_pm_per_V": {"d33": -2.22, "d32": -1.87, "d31": -0.96}, "refractive_indices_for_light_polarised": {"along a": 2.318, "along b": 2.355, "along c": 2.328}, "miller_ratio_pm_per_V": 0.022}, "measured": ["Measured on PbZrO3 (Pbam): refractive index 2.2 (at 589 nm, greatest principal value).", "Measured on PbZrO3 (Pbam): refractive index 2.16 (at 589 nm, least principal value)."], "ground_state": {"method": "r²SCAN", "program": "dft", "energy_above_hull_meV_per_atom": 37, "magnetic_order": "none"}, "notes_on_the_results": {"notes": ["Miller's ratio is the powder's d over the cube of the mean linear susceptibility. The run bounds its own numerical error at 0.02 pm/V in an entry of d.", "A polar vibration, at 11 cm⁻¹, is too near zero to tell whether the crystal would distort.", "The remaining notes are on the crystal's structure and ground state.", "The crystal's relaxation began in space group Pba2 with 40 atoms in the primitive cell, and ended within 0.03 Å of a smaller cell in that group."]}, "run_times": {"this_property": ["r²SCAN DFPT Raman tensors and χ⁽²⁾ with their ground state (20 atoms, 24 k-points, 105-point k-mesh for the density and further k-points of its own for the field's response): 2.4 min on 16 vCPUs (Intel Xeon)."]}}